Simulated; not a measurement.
{"subject": "Diffusion of one Ru adatom on TiN(111), with a full layer of NH in the places of the next N", "series": ["Adatoms on TiN(111), with a full layer of NH in the places of the next N, in which the adatom changes"], "substrate": "The cell has Ti₄₈H₁₂N₄₈O₁₂ and one adatom, in 10.35 × 10.35 Å at 120°, and is 25.9 Å high. The slab was cut from the bulk crystal, with 7 atomic layers, of which 4 are Ti. The lowest 3 are held at the bulk's places. A held layer of O covers its back. Its lattice constants are r²SCAN+rVV10's. The full, ordered layer is an idealised ending. The clean slab was relaxed in each semilocal method, also from one random shake, which found nothing lower by over 0.02 eV.", "method": {"r²SCAN+rVV10": "Plane-wave PAW in the DFT code, with a cutoff of 570 eV (the middle of a smooth one), 3 × 3 k-points centred on Γ, Gaussian smearing of 0.15 eV extrapolated to zero, and a dipole correction. Spin is collinear, with a free moment. Each site and saddle is converged to 0.03 eV/Å on DFT's own forces, and each saddle's DFT curvature along its path is negative or nearly zero, unless a doubt says otherwise. Forces had an SCF tolerance of 1e-6 eV an atom, which is looser than the default. Each energy had the default, and the program's search for lower electronic states.", "rev-vdW-DF2": "Converged in the same way in the same cell, with a cutoff of 510 eV. Its points began at r²SCAN+rVV10's, and it had no search of its own for other sites or paths.", "RPBE": "Converged in the same way in the same cell, with a cutoff of 510 eV. Its points began at r²SCAN+rVV10's, and it had no search of its own for other sites or paths.", "search": "The learned potential PET-MAD-S v1.6.0, corrected to this case's 133 r²SCAN+rVV10 points, proposed the structures. From 6 unlike places it found 14 sites and traced 72 paths between sites. Exchange with the surface's atoms isn't covered. Every energy here is DFT's, but which sites a saddle joins, and the stability of each point in other directions, rest on that corrected potential.", "left_out": "The energies have no zero-point or thermal part, and no spin–orbit coupling. The cell is neutral, and the surface has no defects but those named."}, "known_errors": ["Against 87 measured barriers on flat faces, mostly of metals, r²SCAN+rVV10's median error is 26% (0.08 eV), more often too high than too low, which misses our mark of 20%. Between cases that share an adatom or a substrate and differ by over 0.1 eV, it has the right order in 169 of 186 pairs, with a mean error of 47% of the mean difference. The measurements have errors too, and those of different laboratories sometimes differ severalfold. Only 9 of them aren't on metals (Ge(001), Si(001), TiO2(110), graphene), and there the median error is 31% (0.09 eV), or 26% in PBEsol.", "Against 26 measured adsorption energies of metal atoms, nearly all on metals, r²SCAN+rVV10's median error is 26% (0.53 eV; always guessing the measured median gives 15%), and it binds too strongly in 21. That misses our mark of 10%.", "A harder search from other starts, begun on another potential, was made for 19 random cases of this sort (4 slower ones, on the less symmetric faces above all, had not ended, and may do worse). It changed 1 of 18 barriers by over 0.03 eV (+0.12 eV), and 3 more had a value in only one of the searches. Rearranged structures are only met by chance, and it met one over 0.1 eV below the usual search's lowest in 4 of those cases. In one its lowest site was 0.1 eV (3%) lower.", "Thicker or wider slabs of this sort weren't tried with an adatom."], "meanings": "An adsorption energy is from the clean slab and the free atom, and is negative where the atom binds. A barrier for hopping is the highest saddle on the lowest route that was found from the adatom's lowest site to a copy of it, less that site's energy. A structure counts as rearranged, and not as a site, if an atom of the slab has left its place, or if the adatom lies over 2 Å below where it would touch the slab from above (by covalent radii). Hydrogen isn't counted in that height, and at a site the hydrogens may have turned, and one may have left its atom, by up to 4.2 Å.", "doubts": ["Some of these results are doubtful; see the notes after them."], "energies_eV": {"barrier for hopping, in the easiest direction": {"r²SCAN+rVV10": 1.567, "rev-vdW-DF2": 1.525, "RPBE": 1.391}, "adsorption energy": {"r²SCAN+rVV10": -3.678, "rev-vdW-DF2": -4.271, "RPBE": -3.064}, "adsorption energy in the rearranged structure": {"r²SCAN+rVV10": -4.42}}, "agreement_between_methods": ["The barrier for hopping spans 0.176 eV among these 3 methods, or 12% of their mean size.", "The adsorption energy spans 1.207 eV among these 3 methods, or 33% of their mean size.", "They agree on the sign of each energy that more than one of them gives."], "routes_in_r²SCAN+rVV10": {"barrier for hopping, in the easiest direction": "Routes of this height span the whole plane. On the corrected potential one of them has 2 moves, of 0.2 and 2.8 Å, and advances by (-2.6, 1.5) Å. A move of under 0.3 Å is the surface's own rearrangement, such as a dimer's flip. At its highest saddle it is mostly the surface's atoms that move."}, "sites_and_saddles_in_r²SCAN+rVV10": {"lowest site": {"nearest_neighbours_A": "1 H at 1.63, 1 N at 1.93, 1 N at 2.03, 1 N at 2.11, 1 Ti at 2.49, 1 H at 2.50, 1 H at 2.53, 1 Ti at 2.63, 1 Ti at 2.72", "height_over_the_clean_slab's_outermost_atom_A": -0.05, "most_displaced_atom_of_the_slab": "H, by 1.76 Å, with its neighbours 1 Ru at 1.63 Å", "adatom's_Bader_charge_e": 0.62, "adatom's_Hirshfeld_moment_muB": 0.76, "cell's_moment_muB": 1.02, "change_in_the_work_function_eV": 0.55, "atoms_around_the_adatom_A": "Ru 0.00 0.00 0.00; H 1.30 -0.03 0.98; N 0.74 -1.55 -0.89; N 0.71 1.72 -0.81; N -1.92 0.09 -0.87; Ti 1.57 0.07 -1.92; H 1.10 2.25 -0.03; H -2.53 0.07 -0.05; Ti -1.00 -1.43 -1.96; Ti -1.01 1.61 -1.95; N -0.15 0.10 -3.23; H 3.27 0.08 0.04; N 3.34 0.10 -0.97; H -1.90 -2.97 0.06; N -1.89 -2.92 -0.96; H -1.92 3.18 0.07; N -1.89 3.10 -0.94; Ti 1.53 -2.83 -1.95; Ti 1.59 3.11 -2.09; Ti -3.62 0.09 -2.10"}, "saddle of the hop": {"energy_over_the_lowest_site_eV": 1.567, "nearest_neighbours_A": "1 H at 1.61, 1 H at 1.62, 1 N at 1.99, 1 N at 2.08, 1 N at 2.25, 1 Ti at 2.47", "height_over_the_clean_slab's_outermost_atom_A": 0.27, "most_displaced_atom_of_the_slab": "H, by 1.78 Å, with its neighbours 1 Ru at 1.62 Å", "adatom's_Bader_charge_e": 0.69, "adatom's_Hirshfeld_moment_muB": 0.21, "cell's_moment_muB": 0.28, "change_in_the_work_function_eV": 0.63, "adatom's_rough_share_of_the_motion_along_the_path": 0.1, "atoms_around_the_adatom_A": "Ru 0.00 0.00 0.00; H -0.47 -1.54 0.05; H 0.89 -0.98 0.94; N 1.53 0.13 -1.26; N -1.00 -1.33 -1.25; N -1.01 1.61 -1.21; Ti -0.16 0.15 -2.46; H -1.30 2.08 -0.35; H 1.50 -2.67 -0.28; N 1.55 -2.83 -1.28; H 1.49 3.15 -0.26; Ti 2.41 -1.30 -2.32; H -3.58 0.20 -0.26; Ti 2.39 1.58 -2.26; Ti -0.20 -2.83 -2.34; N 1.54 3.14 -1.27; Ti -2.70 -1.36 -2.28; N -3.61 0.16 -1.27; N 0.69 -1.34 -3.62; Ti -0.17 3.15 -2.38; Ti -2.76 1.65 -2.38; N 0.69 1.65 -3.60; N -1.89 0.15 -3.61"}, "other site 1": {"energy_over_the_lowest_site_eV": 0.02, "nearest_neighbours_A": "1 H at 1.66, 1 N at 2.00, 2 N at 2.01, 2 H at 2.50, 1 Ti at 2.55, 2 Ti at 2.60", "height_over_the_clean_slab's_outermost_atom_A": -0.07, "most_displaced_atom_of_the_slab": "H, by 3.12 Å, with its neighbours 1 Ru at 1.66 Å", "adatom's_Bader_charge_e": 0.66, "adatom's_Hirshfeld_moment_muB": 0.76, "cell's_moment_muB": 0.98, "change_in_the_work_function_eV": 0.61, "atoms_around_the_adatom_A": "Ru 0.00 0.00 0.00; H -0.61 1.05 1.13; N 0.89 -1.54 -0.92; N -1.84 -0.06 -0.81; N 0.97 1.57 -0.80; H -2.50 0.00 -0.02; H 1.25 2.16 -0.02; Ti -0.86 1.49 -1.89; Ti -0.86 -1.51 -1.94; Ti 1.74 -0.01 -1.94; N -0.01 0.02 -3.22; H -1.72 2.98 0.08; H -1.78 -3.05 0.07; H 3.53 0.02 0.07; N -1.74 3.01 -0.93; N -1.75 -3.01 -0.94; N 3.48 0.01 -0.94; Ti 1.68 -2.91 -1.92; Ti -3.49 0.00 -2.07; Ti 1.75 3.02 -2.07"}, "rearranged structure": {"energy_over_the_lowest_site_eV": -0.742, "nearest_neighbours_A": "1 H at 1.62, 1 H at 1.64, 1 N at 1.92, 1 N at 2.05, 1 N at 2.14, 1 H at 2.54, 1 Ti at 2.58, 1 Ti at 2.66, 1 Ti at 2.73", "height_over_the_clean_slab's_outermost_atom_A": 0.01, "most_displaced_atom_of_the_slab": "H, by 3.15 Å, with its neighbours 1 Ru at 1.64 Å", "adatom's_Bader_charge_e": 0.79, "adatom's_Hirshfeld_moment_muB": 0.0, "change_in_the_work_function_eV": 1.04, "atoms_around_the_adatom_A": "Ru 0.00 0.00 0.00; H -0.71 1.08 0.96; H -0.69 -1.01 1.10; N -1.66 -0.08 -0.96; N 1.03 1.46 -1.00; N 1.05 -1.62 -0.93; H 1.29 -2.18 -0.11; Ti -0.71 1.42 -2.03; Ti -0.72 -1.58 -2.02; Ti 1.86 -0.07 -1.99; H -1.54 2.82 -0.04; N 0.16 -0.10 -3.31; H -1.56 -3.02 -0.02; N -1.59 2.94 -1.05; N -1.57 -3.10 -1.03; H 3.70 -0.09 0.00; Ti -3.18 -0.08 -2.00; N 3.62 -0.10 -1.01; Ti 1.83 2.82 -2.00"}}, "clean_surface": {"work_function_eV": {"r²SCAN+rVV10": 2.51, "rev-vdW-DF2": 2.86, "RPBE": 2.53}, "top_layer's_d_band_centre_from_the_Fermi_level_eV": {"r²SCAN+rVV10": {"Ti": 1.07}}}, "free_atom": {"moment_muB": {"r²SCAN+rVV10": 4.0, "rev-vdW-DF2": 4.0, "RPBE": 4.0}}, "notes_on_the_results": {"doubts": ["The search in r²SCAN+rVV10 stopped at its limit of paths or time, with rival routes untraced, so a barrier may be too high, and the direction that is called the easiest is only the easiest that was found.", "The search met a structure in which the atom has gone beneath the surface, or displaced or reacted with its atoms, and which is 0.74 eV lower in r²SCAN+rVV10. So any barriers are those of a metastable adatom, and the barrier to that structure, which wasn't calculated, may be lower.", "In r²SCAN+rVV10 a path between sites that is lower than the hop leads down into a rearranged structure, on the corrected potential. It wasn't counted as a hop, so the atom may well sink or react before it hops, and no rates are given.", "At the lowest site one N–H bond has gone from 1.01 to 2.48 Å, with that H 1.63 Å from the adatom. So the adsorption energy includes a partial or whole reaction with the surface, and a hop may break and remake such bonds. Routes on which the atom carries that H away weren't counted, and may be far easier."]}, "run_times": ["r²SCAN+rVV10 relaxation of a clean slab (120 atoms): 717 s on 16 vCPUs (AMD EPYC).", "search for sites and paths on the learned potential PET-MAD-S v1.6.0 (121 atoms): 1,297 s on 8 vCPUs (AMD EPYC).", "r²SCAN+rVV10 single points that steer the search in the DFT code, 44 runs (121 atoms): 212 to 971 s each on 16 vCPUs (AMD EPYC, Intel Xeon).", "search for sites and paths on the learned potential PET-MAD-S v1.6.0, corrected to the DFT points so far, 2 runs (121 atoms): 9,154 to 10,290 s each on 8 vCPUs (AMD EPYC).", "r²SCAN+rVV10 points that settle a minimum, and its search for lower states, in the DFT code, 4 runs (121 atoms): 840 to 1,110 s each on 16 vCPUs (AMD EPYC).", "r²SCAN+rVV10 points that settle a saddle, and its search for lower states, in the DFT code, 6 runs (121 atoms): 604 to 2,089 s each on 16 vCPUs (AMD EPYC).", "search for sites and paths on the learned potential PET-MAD-S v1.6.0, corrected to the DFT points so far, 5 runs (121 atoms): 5,057 to 7,035 s each on 16 vCPUs (AMD EPYC).", "r²SCAN+rVV10 single point of a clean slab, with the search for lower states, in the DFT code (120 atoms): 526 s on 16 vCPUs (AMD EPYC).", "r²SCAN+rVV10 states of a free atom in the DFT code (1 atoms): 60 s on 8 vCPUs (AMD EPYC).", "rev-vdW-DF2 relaxation of a clean slab, 2 runs (120 atoms): 29 to 290 s each on 16 vCPUs (AMD EPYC).", "rev-vdW-DF2 single point of a clean slab, with the search for lower states, in the DFT code (120 atoms): 359 s on 16 vCPUs (AMD EPYC).", "rev-vdW-DF2 states of a free atom in the DFT code (1 atoms): 30 s on 8 vCPUs (AMD EPYC).", "rev-vdW-DF2 points that settle a minimum, and its search for lower states, in the DFT code, 2 runs (121 atoms): 432 to 493 s each on 16 vCPUs (AMD EPYC).", "rev-vdW-DF2 points that settle a saddle, and its search for lower states, in the DFT code (121 atoms): 591 s on 16 vCPUs (AMD EPYC).", "RPBE relaxation of a clean slab, 2 runs (120 atoms): 26 to 281 s each on 16 vCPUs (AMD EPYC).", "RPBE single point of a clean slab, with the search for lower states, in the DFT code (120 atoms): 257 s on 16 vCPUs (AMD EPYC).", "RPBE states of a free atom in the DFT code (1 atoms): 18 s on 8 vCPUs (AMD EPYC).", "RPBE points that settle a minimum, and its search for lower states, in the DFT code, 2 runs (121 atoms): 355 to 484 s each on 16 vCPUs (AMD EPYC).", "RPBE points that settle a saddle, and its search for lower states, in the DFT code (121 atoms): 1,823 s on 16 vCPUs (Intel Xeon)."]}